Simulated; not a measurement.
{"formula": "Sr3Ga2Si", "space_group": "Pnma", "property": "Bader charges", "method": {"name": "r²SCAN, with Bader's analysis of the density", "program": "our DFT code", "known_error": "In our tests on over 100 crystals, our DFT code's and VASP's mean charges of an element differed by 0.01 e in the median, and by about 0.3 e at most, in perchlorates, where our DFT code's match a calculation with all the electrons."}, "notes": ["Sites are numbered by element in the order of the structure's list, and are given only where an element's atoms differ by 0.05 e or more.", "A Bader charge is not an oxidation state: in a salt it's usually smaller, and in an alloy it also counts how the atoms share the space.", "Our own script averages the atoms' charges, and gives any maximum of the density on a bond between two like atoms of a non-metal or metalloid to those atoms.", "Electrons between the atoms, as in an electride, count as an atom's unless the density has a maximum there."], "caution": "The crystal's structure or ground state is in some doubt; see the notes after the results.", "structure": {"cell": {"a": 12.88, "b": 4.212, "c": 13.474}, "sites": [["Sr", "4c", 0.0702, 0.25, 0.1231], ["Sr", "4c", 0.1979, 0.25, 0.7954], ["Sr", "4c", 0.3855, 0.25, 0.053], ["Ga", "4c", 0.2992, 0.25, 0.4816], ["Ga", "4c", 0.4614, 0.25, 0.8152], ["Si", "4c", 0.1339, 0.25, 0.3677]], "relaxed_in": "r²SCAN", "starting_structure": "a calculated one from the Alexandria database"}, "values": {"mean_charges_e": {"Sr": 1.28, "Ga": -1.3, "Si": -1.22}, "charges_of_unlike_sites_e": {"Ga1": -1.56, "Ga2": -1.04}, "mean_basin_volumes_Å3": {"Sr": 23.4, "Ga": 40.8, "Si": 30.9}}, "ground_state": {"method": "r²SCAN", "program": "our DFT code", "energy_above_hull_meV_per_atom": 83, "magnetic_order": "ferromagnetic", "kind_of_order_is_decided_in_this_method": false}, "notes_on_the_results": {"notes": ["The remaining notes are on the crystal's structure and ground state.", "The magnetic order is undecided, since no order with opposed spins was tried. DFT often gives a metal weak moments that the real one lacks, so this one's may not be real."]}, "run_times": {"this_property": ["Our DFT code, r²SCAN single point with Bader charges (24 atoms, 126 k-points, spin-polarised): 2.9 min on 16 vCPUs (Intel Xeon)."]}}